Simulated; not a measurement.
{"formula": "ScNbAl2", "space_group": "P4/mmm", "property": "relaxed structure and formation energy", "method": {"name": "r²SCAN", "program": "dft", "known_error": "On alloys and other crystals with few anions or none in our tests, it missed measured formation enthalpies by 0.05 eV per atom and volumes by 1.5% on average. Its competing phases and elements may have used any of our builds. Put on one zero, their energies agreed within 0.13 meV per atom in nine of ten, but about one magnetic run in fifty ended in another state."}, "notes": ["A learned potential took the relaxation's first steps, and DFT finished it. No distortion of lower symmetry was looked for, except any that an order of spins or orbitals brings, so the crystal may be unstable against one.", "The hull is built from a list of measured and predicted phases of these elements, in the same method. Most of those were relaxed by a learned potential and then loosely by DFT, which in a few left the potential's cell as it was.", "In our tests the cohesive energies of 22 transition metals missed by 0.4 eV per atom on average, and a compound carries its elements' errors in proportion.", "The states at the Fermi level are averaged over about 0.1 eV.", "The formation energy is relative to hcp Sc (ferromagnetic in r²SCAN, unlike the real metal; the moments lower that metal by about 40 meV per Sc atom), bcc Nb and fcc Al.", "Our list of phases has no other structure of this formula, so none was compared."], "structure": {"cell": {"a": 4.155, "c": 4.097}, "sites": [["Sc", "1a", 0, 0, 0], ["Nb", "1c", 0.5, 0.5, 0], ["Al", "2e", 0, 0.5, 0.5]], "relaxed_in": "r²SCAN", "before_relaxation": {"source": "a calculated one from the Alexandria database", "space_group": "P4/mmm", "cell": {"a": 4.191, "c": 4.048}, "sites": [["Sc", "1a", 0, 0, 0], ["Nb", "1c", 0.5, 0.5, 0], ["Al", "2e", 0, 0.5, 0.5]]}}, "values": {"formation_energy_eV_per_atom": -0.342, "energy_above_hull_meV_per_atom": 107, "cohesive_energy_eV_per_atom": 4.75, "band_gap_eV": 0.0, "states_at_fermi_level_per_eV_per_atom": 0.72, "unenhanced_sommerfeld_coefficient_mJ_per_K2_per_mol_of_atoms": 1.7, "density_g_per_cm3": 4.5, "volume_Å3_per_atom": 17.68, "magnetic_order": "none", "dimensions_of_bonding": 3, "is_polar": false, "nearest_neighbours_Å": {"Nb–Al": 2.92, "Sc–Al": 2.92}, "neighbours": {"Sc": "8 Al at 2.92 Å and 4 Nb at 2.94 Å [cuboctahedron]", "Nb": "8 Al at 2.92 Å and 4 Sc at 2.94 Å [cuboctahedron]", "Al": "4 Sc at 2.92 Å, 4 Nb at 2.92 Å and 4 Al at 2.94 Å [cuboctahedron]"}, "lowest_mixture_of_other_formulas": [{"formula": "Nb2Al", "space_group": "P4_2/mnm", "share_of_atoms": 0.375, "formation_energy_eV_per_atom": -0.349, "structure_is_from": "the Materials Project"}, {"formula": "ScAl2", "space_group": "Fd-3m", "share_of_atoms": 0.375, "formation_energy_eV_per_atom": -0.53, "structure_is_from": "the Materials Project"}, {"formula": "ScAl", "space_group": "Pbam", "share_of_atoms": 0.25, "formation_energy_eV_per_atom": -0.479, "structure_is_from": "OQMD"}], "energy_above_that_mixture_meV_per_atom": 107}, "notes_on_the_results": {"notes": ["No lower state came from starting with parallel or opposed spins."]}, "run_times": {"relaxation_and_ground_state": ["The learned potential PET-MAD, first guess at the structure, which DFT may not use (4 atoms): 10 s on 4 vCPUs (AMD EPYC).", "r²SCAN single point, 14 runs: from 3 s (4 atoms, 432 k-points, light settings) to 13 s (8 atoms, 216 k-points, spin-polarised, light settings) on 4 vCPUs, summing to 1.9 min.", "r²SCAN relaxation (4 atoms, 588 k-points, 7 steps): 8 s on 4 vCPUs (AMD EPYC).", "r²SCAN relaxation (4 atoms, 2,816 k-points, 6 steps): 11 s on 16 vCPUs (Intel Xeon).", "r²SCAN single point with band energies (4 atoms, 588 k-points, bands at 270 k-points): 8 s on 4 vCPUs (Intel Xeon).", "Together these used 12 vCPU-minutes."]}}